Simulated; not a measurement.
{"formula": "Ga3AlO6", "space_group": "P-1", "property": "point defect", "of": {"defect": "Mg on Ga's site", "site": ["Ga", "2i", 0.0764, 0.3186, 0.1892]}, "method": {"name": "HSE06 supercell at one k-point, with the atoms held where r²SCAN left them after a search in PBEsol, and corrected for its size", "program": "VASP 6.6.1, with our DFT code for the band gap and the permittivities, and pydefect 0.10.1 for the correction", "known_error": "Only two deep acceptors' levels were checked, which were 0.06 and 0.13 eV deeper than measured; it binds localised holes less deeply than our study in r²SCAN, by up to 2 eV in the widest gaps."}, "notes": ["Only the nearest neighbours are listed, so longer bonds may be left out.", "The remaining notes are on the crystal's structure and ground state.", "The gap in r²SCAN is typically 20 to 30% too narrow, by our tests."], "caution": "Some of these results are doubtful; see the notes after them.", "values": {"host_band_gap_eV": 4.63, "stable_charges": [0, -1], "further_charges_may_be_stable": true, "transition_levels": [{"charges": "0/-1", "above_valence_band_eV": 0.74, "below_conduction_band_eV": 3.89}]}, "structure": {"cell": {"a": 6.001, "b": 6.244, "c": 6.498, "alpha": 71.31, "beta": 62.51, "gamma": 76.06}, "sites": [["Ga", "2i", 0.0764, 0.3186, 0.1892], ["Ga", "2i", 0.1054, 0.1787, 0.7049], ["Ga", "2i", 0.401, 0.8149, 0.2957], ["Al", "2i", 0.4206, 0.6808, 0.8207], ["O", "2i", 0.0618, 0.6551, 0.0613], ["O", "2i", 0.1294, 0.9929, 0.248], ["O", "2i", 0.2335, 0.3286, 0.3884], ["O", "2i", 0.2851, 0.6709, 0.6145], ["O", "2i", 0.3706, 0.998, 0.7633], ["O", "2i", 0.4497, 0.352, 0.9365]], "relaxed_in": "r²SCAN", "starting_structure": "an ordered model of a disordered alloy, made by putting other elements into a structure from the Materials Project or the Crystallography Open Database and relaxing it with the learned potential PET-OMat"}, "ground_state": {"method": "r²SCAN", "program": "our DFT code", "energy_above_hull_meV_per_atom": 3, "magnetic_order": "none"}, "notes_on_the_results": {"notes": ["Charges from +1 to −1 were calculated, in a supercell of 100 atoms whose images lie 10.4 Å apart. There, at one mean-value k-point, away from Γ, VASP relaxed eight defect structures with PBEsol, and then, with r²SCAN, the best at each charge that the defect held. A relaxation stops, often at its first step in the second functional, once it is predicted to gain under 4 meV more in the first or 8 meV in the second, and that gain is counted. One that runs out of steps may have up to 50 meV left. The size correction (after Kumagai and Oba) uses a static permittivity of 9.2 to 11.9 by axis. Of three sites it is on the one that is lowest at a charge of −1, by 0.32 and 0.35 eV in PBEsol. Its other charges were started only there, and on another site its levels may differ.", "VASP then ran HSE06 on three of the defect's structures and on the perfect cell, with the atoms held. Those are the states that were stable in r²SCAN or might become so, and the hybrid hasn't tested any other charge. The valence-band top is the perfect cell's highest level, moved by r²SCAN's step from its k-point to the true top, and the gap of 4.6 eV is HSE06's by our DFT code.", "As the Fermi level rises through the gap, the defect's charge goes from 0 to −1. (0/−1) lies 0.74 eV above the valence-band top and 3.89 eV below the conduction-band bottom. No positive state was found to be stable in the gap (but no starting structure put a second hole into the first one's distortion).", "Counting from the valence-band top, the study from r²SCAN's energies, in the same gap, has (0/−1) at 1.33 eV. That study's energy at a charge of 0 isn't plain r²SCAN's, whose self-interaction tends to spread a carrier. The trapped hole's energy is taken from its orbital, as calculated in the same structure without that carrier.", "At a charge of −1, it has 6 O at 1.97 to 2.14 Å, where Ga had 6 O at 1.92 to 2.09 Å. At a charge of 0, with one unpaired electron and 76% of the atoms' spin on one O, it has 6 O at 1.96 to 2.13 Å, where Ga had 6 O at 1.92 to 2.09 Å.", "With self-interaction taken out, the study in r²SCAN traps a hole 1.33 eV from the valence-band top, at a charge of 0. Methods can differ by half an eV or more on such a carrier, even on one structure.", "HSE06 often makes so wide a gap too narrow, by a few tenths of an eV or, in the widest, by over 2 eV, so levels may lie further from one edge or both than is given, and one just inside the true gap may be missed."]}, "run_times": {"this_property": ["Our DFT code, r²SCAN single point (20 atoms, 48 k-points): 13 s on 4 vCPUs (AMD EPYC).", "Our DFT code, HSE06 single point with band energies (20 atoms, 3×3×3 k-mesh, bands at 2 k-points): 47 s on 16 vCPUs (AMD EPYC).", "Our DFT code, r²SCAN single point with band energies (20 atoms, 100 k-points, bands at 4 k-points): 10 s on 16 vCPUs (AMD EPYC).", "Our DFT code, r²SCAN DFPT Γ-point phonons, permittivity and Born charges with their ground state (20 atoms, 48 k-points, further k-points of its own for the field's response): 53 s on 16 vCPUs (AMD EPYC).", "pydefect, finite-size charge corrections, 18 runs: 2 to 6 s each on 4 vCPUs, summing to 64 s.", "Its runs, timed or not, include those on the perfect crystal, and the semilocal search for the defect's structures."]}}